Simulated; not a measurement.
{"material": "amorphous Zr₉₀Hf₁₀ oxide", "family": "amorphous high-κ oxides", "design": {"base": "Zr", "second": "Hf", "second_percent": 10, "third": null, "third_percent": 0, "fourth": null, "fourth_percent": 0, "nitrogen": 0}, "nominal_atomic_percent": {"Hf": 3.33, "O": 66.67, "Zr": 30.0}, "method": "One cell of this glass, which learned potentials quenched from the melt and DFT then relaxed. One cell's values scatter about the glass's. Springs kept the hot anions from pairing. So fast a quench leaves more disorder than a real glass has, and the composition may really crystallise or unmix. VASP then calculated the cells in r²SCAN+rVV10 at one k-point, without spin. A cell counts as relaxed if no force is over 0.15 eV/Å. A learned potential proposes how the ions follow a strain or a field, and directions in which it slides are pinned. That can leave one cell's modulus a fifth too high. The moduli are Voigt's averages, an upper bound. Neighbours are counted within 1.32 times the cation's usual distance to its three nearest anions, and their means are over the cations. The mean bond length averages each kind of bond's median. The formation energy is from the elements' crystals and molecules, whose runs had their own cutoff and k-meshes, with no correction. The electrons' responses are plain r²SCAN's. The spectrum is of independent electrons on a finer mesh, with the empty bands raised by HSE06's shift. Tauc's line is fitted where α is 30,000 to 200,000 per cm, and no gap is given where it ends well below the cells' lowest transitions. The index is at 633 nm, from ε∞ in a finite field, with that spectrum's dispersion.", "check_against_measurements": {"summary": "Against measurements on dense films and bulk glasses of oxides and oxynitrides, this method's mean error, and its root-mean-square error in a change, were: density 1% low and 5% (45 cases); Young's modulus 18% low and 21% (29 cases); index 1% high and 3% (34 cases); dielectric constant κ 3% low and 37% (76 cases); Tauc gap 13% low and 23% (31 cases, and 1 with no value). Over amorphous materials of all sorts, they were 1% high and 2% for 50 bond lengths, and 1% high and 13% for 53 coordination numbers. No formation energy or thermal conductivity was compared.", "properties": {"density": {"bar": "met", "least_change_taken_as_resolved": "12%"}, "Young's modulus": {"bar": "missed, with an error in a change of 21% (23% among films), against a bar of 11% and 64% for predicting no change", "least_change_taken_as_resolved": "26%"}, "refractive index": {"bar": "missed, with an error in a change of 4.1% among films, against a bar of 3.5% and 19% for predicting no change", "least_change_taken_as_resolved": "7%"}, "dielectric constant κ": {"bar": "missed, with an error in a change of 37% (45% among films), against a bar of 15% and 90% for predicting no change", "least_change_taken_as_resolved": "57%"}, "Tauc gap": {"bar": "missed, with an error in a change of 23%, against a bar of 9% and 39% for predicting no change", "least_change_taken_as_resolved": "26%"}, "mean bond length": {"bar": "missed, with an error in a change of 2.7% among films, against a bar of 2% and 22% for predicting no change", "least_change_taken_as_resolved": "4%"}, "mean coordination number": {"bar": "missed, with an error in a change of 13% (15% among films), against a bar of 10% and 69% for predicting no change", "least_change_taken_as_resolved": "17%"}}}, "known_limit": "In the comparison with measurements, five of nine films with much La or Zr had a calculated κ of 1.6 to 1.8 times the measured one, though two of LaLuO₃ had a third too little. So a rise in κ that comes from adding either may not be real.", "atoms_in_the_cell": {"Hf": 4, "O": 68, "Zr": 30}, "density_g_per_cm3": 5.92, "youngs_modulus_gpa": 130.145, "mean_coordination": 6.618, "mean_bond_length_angstrom": 2.132, "formation_energy_ev_per_atom": -3.65, "bulk_modulus_gpa": 130.321, "shear_modulus_gpa": 48.796, "failures": [], "structure_from_the_learned_potential": {"cubic_cell_side_angstrom": 10.852, "positions_angstrom": {"Hf": [[10.487, 9.399, 1.997], [9.526, 5.785, 6.641], [2.728, 0.854, 1.18], [5.813, 0.25, 1.278]], "O": [[1.316, 10.524, 2.656], [1.755, 8.915, 8.063], [6.021, 4.168, 0.632], [5.891, 1.736, 8.416], [2.239, 1.891, 2.917], [8.099, 3.697, 3.385], [3.178, 6.472, 6.881], [4.365, 3.88, 8.727], [5.435, 6.648, 1.557], [7.691, 7.698, 0.974], [6.697, 9.771, 2.503], [7.479, 6.175, 6.559], [8.466, 4.079, 5.912], [9.016, 8.254, 3.232], [9.282, 2.603, 0.377], [2.602, 7.002, 1.566], [7.437, 4.733, 9.211], [0.486, 0.514, 8.277], [2.16, 3.616, 7.501], [9.091, 2.327, 8.52], [6.485, 10.076, 10.49], [10.778, 4.779, 2.821], [7.457, 6.069, 3.154], [9.504, 10.408, 0.546], [1.402, 9.148, 0.737], [3.912, 10.199, 1.79], [6.871, 8.921, 5.008], [10.135, 5.488, 8.495], [0.909, 1.462, 0.499], [2.913, 3.138, 0.068], [4.468, 8.135, 3.337], [4.043, 9.042, 9.812], [2.782, 6.515, 4.367], [7.129, 1.328, 2.673], [10.352, 7.433, 1.201], [7.658, 0.831, 5.781], [0.166, 4.273, 6.064], [3.122, 3.796, 5.194], [0.778, 8.189, 3.389], [4.125, 9.214, 7.14], [1.818, 1.35, 5.859], [8.976, 10.514, 8.809], [7.477, 7.599, 9.097], [0.399, 3.041, 9.221], [6.637, 10.064, 7.797], [4.198, 0.815, 10.459], [0.617, 4.834, 0.145], [4.684, 1.678, 5.168], [0.498, 6.874, 6.183], [9.219, 8.174, 6.785], [5.344, 4.209, 3.386], [5.631, 4.059, 6.373], [9.602, 6.113, 4.565], [2.875, 9.341, 4.881], [5.503, 6.453, 4.588], [0.365, 9.87, 5.878], [5.108, 6.261, 9.563], [5.421, 7.229, 7.246], [10.187, 1.885, 5.554], [2.762, 4.324, 2.488], [10.374, 8.26, 9.619], [10.668, 2.321, 3.052], [9.731, 10.587, 3.665], [2.266, 6.314, 9.471], [4.536, 1.885, 1.772], [8.53, 5.062, 0.748], [6.691, 1.77, 0.163], [3.507, 0.849, 7.751]], "Zr": [[10.41, 8.173, 4.896], [6.519, 7.825, 3.011], [1.953, 5.362, 5.833], [6.832, 4.823, 4.748], [9.46, 4.218, 9.809], [7.737, 10.764, 4.031], [3.724, 7.564, 8.629], [7.166, 8.285, 6.981], [0.632, 0.869, 4.194], [7.587, 3.068, 1.475], [1.072, 3.496, 1.742], [6.695, 6.126, 0.034], [4.887, 10.542, 8.818], [4.04, 2.669, 6.795], [8.186, 9.017, 10.297], [10.203, 1.12, 10.08], [9.321, 6.231, 2.442], [2.4, 10.277, 6.648], [0.465, 2.324, 7.2], [6.015, 5.304, 7.922], [1.103, 7.317, 0.025], [7.652, 1.059, 7.725], [4.003, 5.883, 2.786], [2.654, 8.791, 2.655], [4.011, 2.729, 3.631], [4.149, 7.763, 5.456], [2.091, 4.246, 9.49], [9.833, 3.636, 4.421], [4.99, 2.769, 10.352], [10.634, 9.316, 7.982]]}}, "structure_relaxed_by_dft": {"cubic_cell_side_angstrom": 10.838, "positions_angstrom": {"Hf": [[10.478, 9.401, 2.002], [9.514, 5.77, 6.628], [2.717, 0.841, 1.168], [5.792, 0.237, 1.27]], "O": [[1.318, 10.513, 2.655], [1.766, 8.902, 8.074], [6.003, 4.169, 0.619], [5.892, 1.74, 8.411], [2.232, 1.883, 2.909], [8.086, 3.677, 3.381], [3.161, 6.487, 6.862], [4.342, 3.881, 8.719], [5.436, 6.639, 1.56], [7.694, 7.69, 0.971], [6.688, 9.752, 2.489], [7.464, 6.161, 6.548], [8.459, 4.073, 5.903], [8.997, 8.248, 3.236], [9.261, 2.595, 0.37], [2.599, 6.998, 1.564], [7.459, 4.731, 9.185], [0.507, 0.507, 8.258], [2.138, 3.624, 7.486], [9.103, 2.325, 8.489], [6.489, 10.07, 10.471], [10.768, 4.772, 2.816], [7.459, 6.059, 3.167], [9.481, 10.388, 0.552], [1.41, 9.156, 0.736], [3.911, 10.197, 1.811], [6.821, 8.899, 5.008], [10.176, 5.446, 8.465], [0.895, 1.432, 0.507], [2.877, 3.115, 0.071], [4.468, 8.133, 3.329], [4.065, 9.021, 9.813], [2.763, 6.533, 4.345], [7.099, 1.327, 2.665], [10.349, 7.436, 1.215], [7.638, 0.835, 5.757], [0.167, 4.264, 6.041], [3.137, 3.805, 5.183], [0.769, 8.195, 3.395], [4.129, 9.221, 7.146], [1.819, 1.364, 5.858], [8.978, 10.505, 8.798], [7.455, 7.588, 9.082], [0.41, 3.01, 9.241], [6.641, 10.058, 7.78], [4.193, 0.797, 10.453], [0.609, 4.838, 0.14], [4.655, 1.654, 5.154], [0.493, 6.873, 6.181], [9.203, 8.16, 6.78], [5.353, 4.184, 3.363], [5.629, 4.035, 6.367], [9.597, 6.11, 4.563], [2.882, 9.356, 4.88], [5.468, 6.421, 4.568], [0.374, 9.858, 5.879], [5.105, 6.241, 9.547], [5.408, 7.215, 7.233], [10.168, 1.875, 5.543], [2.76, 4.315, 2.488], [10.345, 8.25, 9.611], [10.651, 2.307, 3.031], [9.718, 10.572, 3.664], [2.271, 6.313, 9.47], [4.53, 1.894, 1.75], [8.516, 5.059, 0.752], [6.671, 1.769, 0.161], [3.503, 0.858, 7.758]], "Zr": [[10.374, 8.168, 4.894], [6.513, 7.812, 3.015], [1.946, 5.37, 5.815], [6.813, 4.805, 4.738], [9.457, 4.218, 9.804], [7.714, 10.752, 4.015], [3.72, 7.554, 8.616], [7.147, 8.262, 6.977], [0.636, 0.868, 4.195], [7.559, 3.062, 1.472], [1.077, 3.482, 1.735], [6.687, 6.13, 0.03], [4.892, 10.528, 8.809], [4.023, 2.665, 6.774], [8.191, 9.003, 10.285], [10.198, 1.118, 10.067], [9.319, 6.218, 2.439], [2.399, 10.282, 6.657], [0.446, 2.332, 7.199], [6.011, 5.281, 7.918], [1.109, 7.316, 0.033], [7.645, 1.067, 7.703], [4.002, 5.875, 2.794], [2.649, 8.778, 2.669], [4.002, 2.716, 3.612], [4.153, 7.778, 5.445], [2.086, 4.248, 9.469], [9.819, 3.621, 4.406], [4.966, 2.764, 10.35], [10.629, 9.301, 7.972]]}}, "run_times": ["melt and quench on the learned potential PET-MAD-S 1.6 (with VASP's single points, to correct its pressure), 6 runs (99 to 102 atoms): 4,714 to 11,367 s each on 4 vCPUs (AMD EPYC).", "r²SCAN+rVV10 relaxation in VASP, 6 runs (99 to 102 atoms): 262 to 916 s each on 16 vCPUs (AMD EPYC, Intel Xeon).", "r²SCAN response to a field in VASP, 4 runs (99 to 102 atoms): 1,298 to 2,363 s each on 16 vCPUs (AMD EPYC, Intel Xeon).", "r²SCAN+rVV10 force constants in VASP, 4 runs (99 to 102 atoms): 503 to 746 s each on 16 vCPUs (AMD EPYC).", "r²SCAN+rVV10 elastic constants in VASP, 6 runs (99 to 102 atoms): 731 to 1,259 s each on 16 vCPUs (AMD EPYC, Intel Xeon).", "HSE06 levels in VASP, 4 runs (99 to 102 atoms): 196 to 412 s each on 16 vCPUs (AMD EPYC, Intel Xeon).", "r²SCAN optical spectrum in VASP, 4 runs (99 to 102 atoms): 774 to 1,554 s each on 16 vCPUs (AMD EPYC, Intel Xeon)."]}